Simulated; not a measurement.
{"formula": "CsTlGeO4", "space_group": "P2_1/m", "property": "spin–orbit splittings at the band edges", "method": {"name": "r²SCAN with spin–orbit coupling", "program": "dft", "known_error": "In our tests on 11 semiconductors with no atom heavier than tellurium, r²SCAN's split-off energies were typically 5% under the measured ones (in Carrier and Wei, arXiv:cond-mat/0403409), while its gaps are usually too narrow, and its spin splittings have had only one test against measurement (Sakano et al., arXiv:1205.3005)."}, "notes": ["The bands, and so the gap, were made self-consistent with spin–orbit coupling, with no atom moved.", "The crystal has an inversion, which with time reversal keeps every level twofold, so no band's spins are split.", "The remaining notes are on the crystal's structure and ground state.", "The gap in r²SCAN is typically 20 to 30% too narrow, by our tests."], "values": {"r²SCAN_gap_without_the_coupling_eV": 1.79, "r²SCAN_gap_with_the_coupling_eV": 1.8, "valence_top_at": "Γ", "conduction_bottom_at": "Γ", "valence_spin_splitting_meV": 0, "valence_spin_splitting_coefficient_α_eV_Å": 0, "conduction_spin_splitting_meV": 0, "conduction_spin_splitting_coefficient_α_eV_Å": 0}, "structure": {"cell": {"a": 5.685, "b": 5.934, "c": 8.028, "beta": 108.91}, "sites": [["Cs", "2e", 0.2009, 0.25, 0.4369], ["Tl", "2e", 0.2978, 0.25, 0.9592], ["Ge", "2e", 0.7538, 0.25, 0.8512], ["O", "2e", 0.9283, 0.25, 0.7083], ["O", "2e", 0.9798, 0.25, 0.0602], ["O", "4f", 0.4652, 0.5267, 0.1683]], "relaxed_in": "r²SCAN", "starting_structure": "a calculated one from the Alexandria database"}, "ground_state": {"method": "r²SCAN", "program": "dft", "energy_above_hull_meV_per_atom": 50, "magnetic_order": "none"}, "notes_on_the_results": {"notes": ["Without the coupling, neither edge is a threefold level that lies clear of the other bands, so no split-off energy is given."]}, "run_times": {"this_property": ["r²SCAN+SOC single point with band energies (14 atoms, 36 k-points, with a search for the band edges over many further k-points): 18 s on 16 vCPUs (AMD EPYC)."]}}